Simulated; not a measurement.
{"formula": "Ga2S3", "space_group": "Cc", "property": "relaxed structure and ground state", "method": {"name": "r²SCAN+D4", "program": "dft", "in_general": "The crystal is relaxed with density functional theory in a plane-wave PAW code, using r²SCAN+D4, with spin. That is r²SCAN, a meta-GGA functional, with the D4 correction for dispersion forces. DFT starts from a learned potential's guess (PET-MAD or PET-OMat) where that lies near the starting structure, and from the starting structure too where the guess goes far. A few collinear magnetic orders are tried wherever a moment survives, and the relaxation keeps the starting symmetry unless such an order lowers it. All this is at 0 K, for perfectly ordered crystals, without zero-point energy, spin–orbit coupling or a Hubbard U. D4 adds an attraction between pairs of atoms, whose strength goes by their elements, their numbers of neighbours and their estimated charges, and a term for triples. For many elements the pairs' strength can change abruptly with the number of neighbours, which put steps of up to 40 meV per atom in the energies of their measured crystals as we scaled the cells. Such steps turned up with Be, Na, Mg, K, Ca, Cr, Mn, Fe, Co, Ni, Rb, Sr, Tc, Ru, Pd, In, Sn, Cs, Ba, Eu, Re, Os, Tl and Pb, though seldom with some of them. Smaller ones, of up to about 7 meV per atom, also turned up with some of the other elements, most often Mo and W."}, "structure": {"cell": {"a": 11.141, "b": 6.404, "c": 7.026, "beta": 121.06}, "sites": [["Ga", "4a", 0, 0.0675, 0], ["Ga", "4a", 0.1588, 0.4025, 0.4908], ["S", "4a", 0.0276, 0.4154, 0.1076], ["S", "4a", 0.2045, 0.0866, 0.6333], ["S", "4a", 0.3627, 0.4087, 0.116]], "relaxed_in": "r²SCAN+D4", "starting_structure": "a measured one from the Crystallography Open Database", "before_relaxation": {"space_group": "Cc", "cell": {"a": 11.107, "b": 6.395, "c": 7.021, "beta": 121.17}, "sites": [["Ga", "4a", 0, 0.0679, 0], ["Ga", "4a", 0.1581, 0.4023, 0.4905], ["S", "4a", 0.0262, 0.416, 0.1072], ["S", "4a", 0.2053, 0.0861, 0.6318], ["S", "4a", 0.3625, 0.4075, 0.1157]]}}, "values": {"volume_Å3_per_atom": 21.47, "density_g_per_cm3": 3.65, "formation_energy_eV_per_atom": -0.821, "band_gap_eV": 2.38, "least_direct_gap_eV": 2.38, "magnetic_order": "none"}, "measured": ["Measured at 294 K: a = 11.107 Å, b = 6.395 Å, c = 7.021 Å and β = 121.17° (Zeitschrift für Kristallographie - New Crystal Structures 216, 327, 2001; COD 8101056). The relaxed volume is 0.6% larger. In the measured cell, the relaxed fractional coordinates put every atom within 0.02 Å of its measured place."], "notes_on_the_results": {"notes": ["Relaxed Ga₂S₃: space group Cc, 10 atoms in the primitive cell, 21.47 Å³ per atom, 3.65 g/cm³", "Neighbours: Ga1 has 4 S (1 at 2.20, 1 at 2.31 and 2 at 2.32 Å) [GaS₄ tetrahedron, angles 102 to 116°]. Ga2 has 4 S (1 at 2.20, 2 at 2.31 and 1 at 2.33 Å) [GaS₄ tetrahedron, angles 105 to 115°]. S1 has 3 Ga (1 at 2.31, 1 at 2.32 and 1 at 2.33 Å). S2 has 2 Ga at 2.20 Å (106° apart). S3 has 3 Ga (2 at 2.31 and 1 at 2.32 Å). The shortest Ga–Ga distance is 3.51 Å.", "Formation energy: −0.821 eV per atom, from α-Ga (space group Cmce) and orthorhombic S₈ (space group Fddd).", "Magnetism: no moments survive from a start with parallel spins.", "Band gap (r²SCAN+D4): 2.38 eV, direct, at Γ."]}, "run_times": {"this_calculation": ["r²SCAN+D4 single point, 2 runs (10 atoms): 29 s (48 k-points, spin-polarised) and 42 s (200 k-points) on 4 vCPUs (Intel Xeon).", "r²SCAN+D4 relaxation (10 atoms, 48 k-points, 6 steps): 30 s on 4 vCPUs (Intel Xeon).", "r²SCAN+D4 single point with band energies (10 atoms, 48 k-points, bands at 108 k-points): 9 s on 16 vCPUs (AMD EPYC).", "r²SCAN+D4 single point with band energies (10 atoms, 48 k-points, bands at 5 k-points): 15 s on 4 vCPUs (Intel Xeon).", "Together these used 10 vCPU-minutes."]}}